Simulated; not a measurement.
{"formula": "C14H10ClNO3S", "space_group": "P-1", "property": "spin–orbit splittings at the band edges", "method": {"name": "r²SCAN with spin–orbit coupling", "program": "dft", "known_error": "In our tests on 11 semiconductors with no atom heavier than tellurium, r²SCAN's split-off energies were typically 5% under the measured ones (in Carrier and Wei, arXiv:cond-mat/0403409), while its gaps are usually too narrow, and its spin splittings have had only one test against measurement (Sakano et al., arXiv:1205.3005)."}, "notes": ["The bands, and so the gap, were made self-consistent with spin–orbit coupling, with no atom moved.", "The crystal has an inversion, which with time reversal keeps every level twofold, so no band's spins are split.", "Coordinates of k are in the reciprocal axes of the conventional cell.", "The remaining notes are on the crystal's structure and ground state.", "In a crystal of molecules, the gap in r²SCAN+rVV10 was typically 35 to 45% narrower than by G₀W₀ in our tests."], "values": {"r²SCAN_gap_without_the_coupling_eV": 2.87, "r²SCAN_gap_with_the_coupling_eV": 2.87, "valence_top_at": "zone-boundary point k = (0, 0.5, −0.5)", "conduction_bottom_at": "zone-boundary point k = (0.5, 0, 0)", "valence_spin_splitting_meV": 0, "valence_spin_splitting_coefficient_α_eV_Å": 0, "conduction_spin_splitting_meV": 0, "conduction_spin_splitting_coefficient_α_eV_Å": 0}, "structure": {"cell": {"a": 7.558, "b": 7.153, "c": 13.259, "alpha": 95.26, "beta": 103.65, "gamma": 113.84}, "sites": [["C", "2i", 0.008, 0.3273, 0.1194], ["C", "2i", 0.0526, 0.7558, 0.9888], ["C", "2i", 0.1256, 0.6301, 0.8367], ["C", "2i", 0.2196, 0.3811, 0.1867], ["C", "2i", 0.2417, 0.4495, 0.3793], ["C", "2i", 0.2426, 0.7934, 0.0533], ["C", "2i", 0.2484, 0.341, 0.4687], ["C", "2i", 0.2511, 0.4126, 0.57], ["C", "2i", 0.2526, 0.15, 0.4434], ["C", "2i", 0.2603, 0.2898, 0.6446], ["C", "2i", 0.2643, 0.0265, 0.5166], ["C", "2i", 0.2682, 0.1006, 0.6186], ["C", "2i", 0.3161, 0.6686, 0.8998], ["C", "2i", 0.3718, 0.7479, 0.0078], ["H", "2i", 0.0495, 0.2105, 0.9755], ["H", "2i", 0.0794, 0.562, 0.7529], ["H", "2i", 0.2483, 0.5616, 0.5896], ["H", "2i", 0.2599, 0.3396, 0.7241], ["H", "2i", 0.2896, 0.857, 0.1375], ["H", "2i", 0.2702, 0.8797, 0.4953], ["H", "2i", 0.2789, 0.01, 0.679], ["H", "2i", 0.3155, 0.5497, 0.2029], ["H", "2i", 0.2881, 0.3032, 0.1452], ["H", "2i", 0.4195, 0.6353, 0.8658], ["O", "2i", 0.0626, 0.9255, 0.2439], ["O", "2i", 0.2446, 0.6212, 0.381], ["O", "2i", 0.4345, 0.1144, 0.2989], ["N", "2i", 0.2294, 0.3238, 0.2901], ["S", "2i", 0.2446, 0.1004, 0.3096], ["Cl", "2i", 0.391, 0.2092, 0.9126]], "relaxed_in": "r²SCAN+rVV10", "starting_structure": "a measured one from the Crystallography Open Database"}, "ground_state": {"method": "r²SCAN+rVV10", "program": "dft", "energy_above_hull_meV_per_atom": 288, "magnetic_order": "none"}, "notes_on_the_results": {"notes": ["Without the coupling, neither edge is a threefold level that lies clear of the other bands, so no split-off energy is given."]}, "run_times": {"this_property": ["r²SCAN single point, 2 runs (60 atoms): 15 s (18 k-points) and 34 s (80 k-points) on 16 vCPUs (Intel Xeon).", "r²SCAN single point with band energies, 3 runs (60 atoms, 18 k-points): from 23 s (bands at 67 k-points) to 28 s (bands at 95 k-points) on 16 vCPUs, summing to 76 s.", "r²SCAN+SOC single point with band energies (60 atoms, 18 k-points, with a search for the band edges over many further k-points): 33 s on 16 vCPUs (Intel Xeon).", "Together these used 42 vCPU-minutes."]}}